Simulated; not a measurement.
{"formula": "CsAgTcF6", "space_group": "P-31c", "property": "electric field gradients and quadrupole couplings", "method": {"name": "r²SCAN", "program": "dft", "known_error": "In our tests on 74 crystals, none a known magnet or with a U, 83 quadrupole couplings lay typically 10% from the measured ones, but small ones can be far off, and in four salts with nearly degenerate d orbitals Fe's Mössbauer splittings were mostly 1.6 to 3 times too large."}, "notes": ["The gradients are for atoms at rest. Vzz is the tensor's principal value of largest size. A coupling is the size of eQVzz/h, for the isotope's tabulated quadrupole moment Q (Stone, IAEA, INDC(NDS)-0833, 2021).", "The gradients are those of the magnetic state, whose order, uneven filling of the orbitals or slight distortion can give a site a gradient or an asymmetry that the structure's symmetry forbids. Where it makes a site's atoms differ, the largest is given. An NQR line leaves out the hyperfine field of that order, which would split it.", "The remaining notes are on the crystal's structure and ground state.", "r²SCAN can choose the wrong magnetic order, or give one to a crystal that really has none."], "caution": "The crystal's structure or ground state is in some doubt; see the notes after the results.", "values": {"sites": {"Cs": {"Vzz_1e21_V_per_m2": -4.19, "asymmetry": 0.0, "Vzz_axis": "along c", "isotope": "133Cs", "quadrupole_coupling_size_MHz": 0.347, "highest_NQR_line_MHz": 0.074}, "Ag": {"Vzz_1e21_V_per_m2": 4.93, "asymmetry": 0.0}, "Tc": {"Vzz_1e21_V_per_m2": 0.76, "asymmetry": 0.0, "isotope": "99Tc", "quadrupole_coupling_size_MHz": 2.36, "highest_NQR_line_MHz": 0.393}, "F": {"Vzz_1e21_V_per_m2": 9.85, "asymmetry": 0.3}}}, "structure": {"cell": {"a": 6.049, "c": 12.129}, "sites": [["Cs", "2b", 0, 0, 0], ["Ag", "2c", "1/3", "2/3", 0.25], ["Tc", "2d", "2/3", "1/3", 0.25], ["F", "12i", 0.063, 0.4072, 0.6592]], "relaxed_in": "r²SCAN", "starting_structure": "a calculated one from the Alexandria database"}, "ground_state": {"method": "r²SCAN", "program": "dft", "energy_above_hull_meV_per_atom": 24, "magnetic_order": "antiferromagnetic"}, "notes_on_the_results": {"notes": ["The remaining notes are on the crystal's structure and ground state.", "Without a U, the gap in r²SCAN of a compound with moments on an open d shell can be several times too narrow."]}, "run_times": {"this_property": ["r²SCAN single point with electric field gradients (36 atoms, 54 k-points, spin-polarised): 77 s on 16 vCPUs (Intel Xeon)."]}}